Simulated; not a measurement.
{"formula": "Ca3Pt3Ga8", "space_group": "Immm", "property": "relaxed structure and formation energy", "method": {"name": "r²SCAN", "program": "our DFT code", "known_error": "On alloys and other crystals with few anions or none in our tests, it missed measured formation enthalpies by 0.05 eV per atom and volumes by 1.5% on average. Its competing phases and elements may have used any of our builds. Put on one zero, their energies agreed within 0.13 meV per atom in nine of ten, but about one magnetic run in fifty ended in another state."}, "notes": ["A learned potential took the relaxation's first steps, and DFT finished it. No distortion of lower symmetry was looked for, except any that an order of spins or orbitals brings, so the crystal may be unstable against one.", "The values with spin–orbit coupling rest on a further run, with no atom moved. All the others leave it out. In our tests on six compounds, our DFT code and VASP differed by 0.01 eV per atom on average in the coupling's effect on the formation energy.", "The hull is built from a list of measured and predicted phases of these elements, in the same method. Most of those were relaxed by a learned potential and then loosely by DFT, which in a few left the potential's cell as it was.", "In our tests the cohesive energies of 22 transition metals missed by 0.4 eV per atom on average, and a compound carries its elements' errors in proportion.", "The states at the Fermi level are averaged over about 0.1 eV.", "A label such as Ca1 counts that element's sites, in the structure's order.", "The formation energy is relative to fcc Ca, fcc Pt and α-Ga."], "values": {"formation_energy_eV_per_atom": -0.721, "energy_above_hull_meV_per_atom": 58, "cohesive_energy_eV_per_atom": 4.01, "band_gap_eV": 0.0, "states_at_fermi_level_per_eV_per_atom": 0.31, "unenhanced_sommerfeld_coefficient_mJ_per_K2_per_mol_of_atoms": 0.72, "density_g_per_cm3": 8.02, "volume_Å3_per_atom": 18.68, "magnetic_order": "none", "formation_energy_with_spin_orbit_eV_per_atom": -0.706, "band_gap_with_spin_orbit_eV": 0.0, "states_at_fermi_level_with_spin_orbit_per_eV_per_atom": 0.31, "dimensions_of_bonding": 3, "is_polar": false, "nearest_neighbours_Å": {"Pt–Ga": 2.53, "Ca–Pt": 3.01, "Ca–Ga": 3.07}, "neighbours": {"Ca1": "12 Ga (4 at 3.19 and 8 at 3.34 Å) and 4 Pt at 3.32 Å", "Ca2": "4 Pt (2 at 3.01 and 2 at 3.20 Å) and 10 Ga (4 at 3.07, 4 at 3.14 and 2 at 3.61 Å)", "Pt1": "4 Ga at 2.61 Å, 4 Ca at 3.01 Å and 4 Pt at 3.18 Å [distorted cuboctahedron]", "Pt2": "6 Ga (2 at 2.53 and 4 at 2.62 Å), 2 Pt at 3.18 Å and 4 Ca (2 at 3.20 and 2 at 3.32 Å)", "Ga1": "3 Pt (1 at 2.61 and 2 at 2.62 Å), 3 Ga (1 at 2.63 and 2 at 2.68 Å) and 3 Ca (2 at 3.07 and 1 at 3.19 Å) [1 more Ga at 3.05 Å]", "Ga2": "1 Pt at 2.53 Å, 4 Ga (1 at 2.63, 1 at 2.65 and 2 at 2.68 Å) and 5 Ca (2 at 3.14, 2 at 3.34 and 1 at 3.61 Å)"}, "lowest_mixture_of_other_formulas": [{"formula": "CaPtGa3", "space_group": "Cmcm", "share_of_atoms": 0.536, "formation_energy_eV_per_atom": -0.751, "structure_is_by_analogy": true}, {"formula": "Ca2Pt3Ga5", "space_group": "Ibam", "share_of_atoms": 0.357, "formation_energy_eV_per_atom": -0.875, "structure_is_by_analogy": true}, {"formula": "CaGa2", "space_group": "P6_3/mmc", "share_of_atoms": 0.107, "formation_energy_eV_per_atom": -0.601, "structure_is_from": "the Materials Project"}], "energy_above_that_mixture_meV_per_atom": 58}, "structure": {"cell": {"a": 4.243, "b": 9.863, "c": 12.497}, "sites": [["Ca", "2a", 0, 0, 0], ["Ca", "4i", 0, 0, 0.3286], ["Pt", "2d", 0.5, 0, 0.5], ["Pt", "4h", 0, 0.2407, 0.5], ["Ga", "8l", 0, 0.2845, 0.1219], ["Ga", "8l", 0, 0.3657, 0.3228]], "relaxed_in": "r²SCAN", "before_relaxation": {"source": "a calculated one from the Alexandria database", "space_group": "Immm", "cell": {"a": 4.287, "b": 9.973, "c": 12.621}, "sites": [["Ca", "2a", 0, 0, 0], ["Ca", "4i", 0, 0, 0.33], ["Pt", "2d", 0.5, 0, 0.5], ["Pt", "4h", 0, 0.2432, 0.5], ["Ga", "8l", 0, 0.285, 0.1212], ["Ga", "8l", 0, 0.3662, 0.3218]]}}, "notes_on_the_results": {"notes": ["Another structure of this formula, one from Alexandria in space group C2/m, lies 29 meV per atom below the crystal. That structure has a formation energy of −0.750 eV per atom and 18.4 Å³ per atom, and is listed with 14 atoms in its primitive cell. On its own mesh of k-points, that structure's gap is zero in r²SCAN.", "No lower state came from starting with parallel or opposed spins."]}, "run_times": {"relaxation_and_ground_state": ["The learned potential PET-MAD, first guess at the structure, which DFT may not use (14 atoms): 11 s on 4 vCPUs (AMD EPYC).", "Our DFT code, r²SCAN single point, 4 runs (14 atoms): from 24 s (135 k-points, light settings) to 28 s (40 k-points, spin-polarised) on 4 vCPUs (Intel Xeon), summing to 1.7 min.", "Our DFT code, r²SCAN single point, 8 runs: from 10 s (14 atoms, 135 k-points, spin-polarised, light settings) to 41 s (28 atoms, 72 k-points, spin-polarised, light settings) on 16 vCPUs (Intel Xeon), summing to 3.0 min.", "Our DFT code, r²SCAN relaxation (14 atoms, 135 k-points, 6 steps): 14 s on 16 vCPUs (Intel Xeon).", "Our DFT code, r²SCAN single point with band energies (14 atoms, 160 k-points, bands at 166 k-points): 33 s on 16 vCPUs (Intel Xeon).", "Our DFT code, r²SCAN single point with density of states (14 atoms, 81 k-points, 648-point k-mesh for the density of states): 14 s on 16 vCPUs (Intel Xeon).", "Our DFT code, r²SCAN+SOC single point with density of states (14 atoms, 81 k-points, 648-point k-mesh for the density of states): 62 s on 16 vCPUs (Intel Xeon).", "Together these used 88 vCPU-minutes."]}}